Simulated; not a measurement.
{"material": "amorphous Al₅₀Y₂₄Zr₁₈Ba₈ oxide", "family": "amorphous high-κ oxides", "design": {"base": "Al", "second": "Zr", "second_percent": 18, "third": "Ba", "third_percent": 8, "fourth": "Y", "fourth_percent": 24, "nitrogen": 0}, "nominal_atomic_percent": {"Al": 19.61, "Ba": 3.14, "O": 60.78, "Y": 9.41, "Zr": 7.06}, "method": "One cell of this glass, which learned potentials quenched from the melt and DFT then relaxed. One cell's values scatter about the glass's. Springs kept the hot anions from pairing. So fast a quench leaves more disorder than a real glass has, and the composition may really crystallise or unmix. VASP then calculated the cells in r²SCAN+rVV10 at one k-point, without spin. A cell counts as relaxed if no force is over 0.15 eV/Å. A learned potential proposes how the ions follow a strain or a field, and directions in which it slides are pinned. That can leave one cell's modulus a fifth too high. The moduli are Voigt's averages, an upper bound. Neighbours are counted within 1.32 times the cation's usual distance to its three nearest anions, and their means are over the cations. The mean bond length averages each kind of bond's median. The formation energy is from the elements' crystals and molecules, whose runs had their own cutoff and k-meshes, with no correction. The electrons' responses are plain r²SCAN's. The spectrum is of independent electrons on a finer mesh, with the empty bands raised by HSE06's shift. Tauc's line is fitted where α is 30,000 to 200,000 per cm, and no gap is given where it ends well below the cells' lowest transitions. The index is at 633 nm, from ε∞ in a finite field, with that spectrum's dispersion.", "check_against_measurements": {"summary": "Against measurements on dense films and bulk glasses of oxides and oxynitrides, this method's mean error, and its root-mean-square error in a change, were: density 1% low and 5% (45 cases); Young's modulus 18% low and 21% (29 cases); index 1% high and 3% (34 cases); dielectric constant κ 3% low and 37% (76 cases); Tauc gap 13% low and 23% (31 cases, and 1 with no value). Over amorphous materials of all sorts, they were 1% high and 2% for 50 bond lengths, and 1% high and 13% for 53 coordination numbers. No formation energy or thermal conductivity was compared.", "properties": {"density": {"bar": "met", "least_change_taken_as_resolved": "12%"}, "Young's modulus": {"bar": "missed, with an error in a change of 21% (23% among films), against a bar of 11% and 64% for predicting no change", "least_change_taken_as_resolved": "26%"}, "refractive index": {"bar": "missed, with an error in a change of 4.1% among films, against a bar of 3.5% and 19% for predicting no change", "least_change_taken_as_resolved": "7%"}, "dielectric constant κ": {"bar": "missed, with an error in a change of 37% (45% among films), against a bar of 15% and 90% for predicting no change", "least_change_taken_as_resolved": "57%"}, "Tauc gap": {"bar": "missed, with an error in a change of 23%, against a bar of 9% and 39% for predicting no change", "least_change_taken_as_resolved": "26%"}, "mean bond length": {"bar": "missed, with an error in a change of 2.7% among films, against a bar of 2% and 22% for predicting no change", "least_change_taken_as_resolved": "4%"}, "mean coordination number": {"bar": "missed, with an error in a change of 13% (15% among films), against a bar of 10% and 69% for predicting no change", "least_change_taken_as_resolved": "17%"}}}, "atoms_in_the_cell": {"Al": 19, "Ba": 3, "O": 59, "Y": 9, "Zr": 7}, "density_g_per_cm3": 4.366, "youngs_modulus_gpa": 118.664, "mean_coordination": 5.474, "mean_bond_length_angstrom": 2.129, "formation_energy_ev_per_atom": -3.475, "static_dielectric_constant": 12.897, "refractive_index": 1.864, "tauc_gap_ev": 5.732, "bulk_modulus_gpa": 105.832, "shear_modulus_gpa": 45.184, "electronic_dielectric_constant": 3.392, "hse06_gap_between_levels_at_gamma_ev": 5.505, "failures": [], "structure_from_the_learned_potential": {"cubic_cell_side_angstrom": 10.801, "positions_angstrom": {"Al": [[1.965, 10.01, 5.173], [4.803, 4.436, 10.674], [4.24, 1.539, 5.823], [8.513, 3.373, 0.646], [2.6, 9.223, 2.186], [2.103, 7.651, 10.407], [6.964, 0.232, 5.567], [10.149, 3.795, 8.349], [2.896, 8.702, 7.934], [9.987, 8.868, 5.587], [10.175, 7.359, 1.061], [9.458, 6.08, 6.259], [7.125, 0.973, 2.213], [4.905, 9.247, 6.415], [5.123, 10.449, 3.513], [7.69, 8.609, 7.76], [2.148, 2.141, 8.388], [2.176, 5.163, 8.562], [7.832, 8.849, 2.968]], "Ba": [[10.426, 0.05, 2.777], [6.32, 2.284, 8.576], [0.954, 4.136, 0.668]], "O": [[9.58, 6.374, 10.533], [0.024, 6.318, 2.324], [2.727, 2.636, 2.158], [1.994, 0.004, 1.652], [6.744, 7.575, 3.655], [3.628, 4.711, 9.41], [4.952, 2.728, 0.267], [6.284, 7.736, 8.692], [5.158, 7.48, 6.255], [2.761, 7.715, 1.244], [0.908, 0.89, 8.166], [1.19, 3.689, 8.448], [8.553, 7.63, 1.741], [6.709, 9.634, 6.653], [5.822, 7.939, 0.616], [7.731, 1.777, 0.691], [9.626, 3.711, 1.998], [9.198, 8.888, 4.066], [3.599, 7.629, 9.276], [5.781, 5.156, 3.979], [6.852, 10.387, 3.848], [8.59, 0.697, 8.597], [9.4, 3.52, 9.906], [7.381, 4.735, 1.137], [5.25, 0.972, 2.313], [4.242, 9.219, 2.778], [7.921, 10.214, 1.72], [10.045, 5.467, 7.76], [3.561, 10.222, 10.662], [7.339, 2.36, 3.314], [9.371, 9.212, 7.22], [2.524, 0.899, 5.032], [0.305, 10.223, 5.696], [4.334, 9.737, 8.022], [8.061, 7.072, 6.748], [8.654, 5.17, 4.965], [10.165, 0.346, 0.209], [1.337, 6.223, 9.679], [2.36, 1.847, 10.144], [4.481, 5.076, 1.438], [3.386, 6.579, 4.004], [9.688, 2.753, 6.995], [1.727, 4.5, 4.643], [2.849, 8.898, 6.207], [0.038, 2.18, 4.086], [0.473, 8.444, 0.249], [4.698, 10.567, 5.212], [6.313, 10.741, 9.974], [8.65, 0.755, 5.533], [4.09, 2.897, 4.587], [8.456, 8.702, 9.512], [6.048, 1.629, 6.138], [2.99, 5.907, 7.216], [6.065, 5.15, 9.615], [3.54, 2.15, 7.351], [1.621, 9.032, 3.675], [10.692, 7.223, 5.731], [1.429, 8.821, 8.839], [5.722, 5.037, 6.733]], "Y": [[8.684, 5.525, 2.705], [7.396, 6.706, 10.557], [5.384, 3.416, 2.7], [8.932, 2.812, 4.795], [4.784, 7.002, 2.411], [10.367, 7.517, 8.859], [1.32, 6.745, 4.035], [1.205, 10.628, 10.206], [3.814, 4.989, 5.362]], "Zr": [[6.614, 6.411, 5.352], [5.137, 9.189, 9.968], [4.945, 6.169, 8.197], [9.934, 0.64, 7.164], [1.961, 2.621, 4.023], [3.609, 1.278, 0.829], [8.344, 10.662, 10.421]]}}, "structure_relaxed_by_dft": {"cubic_cell_side_angstrom": 10.795, "positions_angstrom": {"Al": [[1.965, 9.997, 5.163], [4.796, 4.434, 10.659], [4.245, 1.542, 5.811], [8.507, 3.367, 0.653], [2.602, 9.222, 2.17], [2.105, 7.655, 10.4], [6.962, 0.235, 5.562], [10.134, 3.789, 8.347], [2.891, 8.703, 7.929], [9.977, 8.854, 5.594], [10.175, 7.36, 1.078], [9.445, 6.073, 6.264], [7.119, 0.966, 2.209], [4.897, 9.238, 6.409], [5.114, 10.447, 3.51], [7.682, 8.608, 7.756], [2.139, 2.149, 8.369], [2.171, 5.162, 8.551], [7.82, 8.846, 2.972]], "Ba": [[10.421, 0.036, 2.791], [6.345, 2.3, 8.579], [0.956, 4.158, 0.689]], "O": [[9.583, 6.364, 10.55], [0.028, 6.316, 2.34], [2.726, 2.628, 2.131], [1.995, 0.02, 1.659], [6.731, 7.577, 3.652], [3.626, 4.717, 9.395], [4.96, 2.731, 0.256], [6.285, 7.736, 8.695], [5.161, 7.473, 6.266], [2.761, 7.704, 1.245], [0.901, 0.898, 8.151], [1.178, 3.691, 8.444], [8.547, 7.631, 1.745], [6.702, 9.633, 6.652], [5.817, 7.924, 0.618], [7.721, 1.773, 0.689], [9.621, 3.712, 2.001], [9.183, 8.876, 4.075], [3.594, 7.627, 9.264], [5.789, 5.148, 3.97], [6.845, 10.384, 3.841], [8.561, 0.686, 8.583], [9.381, 3.51, 9.9], [7.365, 4.72, 1.146], [5.248, 0.968, 2.302], [4.242, 9.215, 2.769], [7.916, 10.202, 1.718], [10.016, 5.464, 7.772], [3.528, 10.183, 10.662], [7.347, 2.351, 3.31], [9.361, 9.219, 7.221], [2.532, 0.884, 5.015], [0.308, 10.205, 5.691], [4.335, 9.729, 8.02], [8.058, 7.08, 6.748], [8.639, 5.174, 4.967], [10.152, 0.35, 0.212], [1.341, 6.222, 9.672], [2.376, 1.842, 10.115], [4.467, 5.073, 1.429], [3.402, 6.577, 4.018], [9.666, 2.752, 6.99], [1.733, 4.497, 4.611], [2.855, 8.896, 6.2], [0.05, 2.161, 4.091], [0.477, 8.444, 0.259], [4.709, 10.563, 5.213], [6.285, 10.741, 10.005], [8.649, 0.752, 5.516], [4.096, 2.883, 4.565], [8.451, 8.696, 9.509], [6.049, 1.633, 6.139], [2.988, 5.897, 7.202], [6.061, 5.148, 9.608], [3.521, 2.178, 7.316], [1.623, 9.026, 3.664], [10.683, 7.213, 5.74], [1.424, 8.82, 8.835], [5.727, 5.032, 6.725]], "Y": [[8.674, 5.529, 2.707], [7.397, 6.699, 10.552], [5.401, 3.422, 2.677], [8.934, 2.813, 4.788], [4.781, 6.991, 2.411], [10.36, 7.508, 8.87], [1.332, 6.739, 4.047], [1.202, 10.63, 10.198], [3.82, 4.967, 5.357]], "Zr": [[6.614, 6.407, 5.346], [5.127, 9.173, 9.97], [4.942, 6.163, 8.189], [9.922, 0.636, 7.151], [1.972, 2.605, 4.003], [3.617, 1.275, 0.817], [8.329, 10.656, 10.415]]}}, "run_times": ["melt and quench on the learned potential PET-MAD-S 1.6 (with VASP's single points, to correct its pressure), 6 runs (97 to 102 atoms): 5,215 to 8,200 s each on 4 vCPUs (AMD EPYC).", "r²SCAN+rVV10 relaxation in VASP, 6 runs (97 to 102 atoms): 290 to 2,021 s each on 16 vCPUs (AMD EPYC, Intel Xeon).", "r²SCAN response to a field in VASP, 4 runs (97 to 102 atoms): 1,228 to 2,127 s each on 16 vCPUs (AMD EPYC, Intel Xeon).", "r²SCAN+rVV10 force constants in VASP, 4 runs (97 to 102 atoms): 372 to 768 s each on 16 vCPUs (AMD EPYC).", "r²SCAN+rVV10 elastic constants in VASP, 6 runs (97 to 102 atoms): 662 to 1,383 s each on 16 vCPUs (AMD EPYC, Intel Xeon).", "HSE06 levels in VASP, 4 runs (97 to 102 atoms): 291 to 417 s each on 16 vCPUs (AMD EPYC).", "r²SCAN optical spectrum in VASP, 4 runs (97 to 102 atoms): 522 to 1,052 s each on 16 vCPUs (AMD EPYC, Intel Xeon)."]}